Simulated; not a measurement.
{"series": "Ru(CH3C(O)CC(CH3)O)(acac)(CO)2* (acac is acetylacetonate, C5H7O2), on the clean faces of conductors", "what_changes": "the face", "about": "These values are gathered from the members' own records, and the series may have further members that aren't given here. A pair of members is compared in the methods that have both. The methods disagree on it if two put it in opposite orders, each by more than any stated margin, and it's otherwise too close to tell if one is within that margin. Signs are counted likewise. A percentage is null where the mean size is within the margin. Agreement between methods doesn't show that they're right.", "quantities": [{"quantity": "the energy of Ru(solid) + 12 CH4(g) + 6 H2O(g) → Ru(CH3C(O)CC(CH3)O)(acac)(CO)2* + 23.5 H2(g), in eV", "methods_and_checks": ["Plane-wave PAW DFT. rev-vdW-DF2 made the structures and vibrations, from starts that learned potentials proposed, and r²SCAN+rVV10, optB88-vdW and RPBE are single points on those structures. optB88-vdW is close kin to rev-vdW-DF2, so their agreement shows little, and RPBE has no dispersion, so it binds large fragments too weakly. A star marks what is adsorbed. Each fragment is alone in its cell on a clean face, where a film that grows is crowded and rough. Energies are electronic, with no zero-point energy unless they say so. Against 9 binding energies of H, O and small molecules on Ru, Rh and Ir, derived from measurements, the mean absolute error was 0.33 eV (29% of the mean size) in rev-vdW-DF2, 0.49 (43%) in r²SCAN+rVV10, 0.33 (29%) in optB88-vdW and 0.29 (25%) in RPBE. In rev-vdW-DF2, all of them were too strong. RPBE's error is mostly that of NH₃ and two alkanes, which it binds too weakly or not at all. In rev-vdW-DF2, 7 differences between them of over 0.2 eV (0.61 on average) were 25% off, and 100% had the right sign. So rev-vdW-DF2 missed our pass mark (0.2 eV and 25%, with differences under 50% off and 85% right in sign). Trends between faces are barely tested. No measured case had a halogen, a precursor or a large ligand, or was on Mo or a compound. In all 26 whole reactions that were checked against tabulated enthalpies (of metal halides, carbonyls and RuO₄), all four methods put the way from the gaseous precursor to the film too far uphill, by a mean 1.6 to 1.9 eV a molecule (47% to 57% of the mean size). Their spread doesn't show this error, and how it's shared among the steps is unknown."], "members": [{"member": "CsCl-type RuSi(110)", "rev-vdW-DF2": 12.92, "r²SCAN+rVV10": 14.51, "optB88-vdW": 12.19, "RPBE": 18.04}, {"member": "RuAl(100)", "note": "It is 0.16 eV higher in rev-vdW-DF2 in the lowest pose found with no bond past the usual limit.", "rev-vdW-DF2": 9.78, "r²SCAN+rVV10": 11.63, "optB88-vdW": 8.88, "RPBE": 13.88}], "agreement": {"margin": 0.05, "all methods but RPBE": {"on_each_member's_sign": {"agree": 2, "disagree": 0}, "on_each_pair's_order": {"agree": 1, "disagree": 0}}, "all methods": {"on_each_member's_sign": {"agree": 2, "disagree": 0}, "on_each_pair's_order": {"agree": 1, "disagree": 0}}, "r²SCAN+rVV10 against rev-vdW-DF2": {"on_each_member's_sign": {"agree": 2, "disagree": 0}, "on_each_pair's_order": {"agree": 1, "disagree": 0}, "mean_difference": 1.72, "mean_absolute_difference_as_percent_of_the_mean_size": 15.2, "mean_absolute_difference_in_changes_between_members_as_percent_of_their_mean_size": 8.3}, "optB88-vdW against rev-vdW-DF2": {"on_each_member's_sign": {"agree": 2, "disagree": 0}, "on_each_pair's_order": {"agree": 1, "disagree": 0}, "mean_difference": -0.815, "mean_absolute_difference_as_percent_of_the_mean_size": 7.2, "mean_absolute_difference_in_changes_between_members_as_percent_of_their_mean_size": 5.4}, "RPBE against rev-vdW-DF2": {"on_each_member's_sign": {"agree": 2, "disagree": 0}, "on_each_pair's_order": {"agree": 1, "disagree": 0}, "mean_difference": 4.61, "mean_absolute_difference_as_percent_of_the_mean_size": 40.6, "mean_absolute_difference_in_changes_between_members_as_percent_of_their_mean_size": 32.5}}}]}